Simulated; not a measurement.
{"formula": "K3MnO3", "space_group": "P2_1/c", "property": "magnetic ordering temperature, exchange couplings and magnons", "method": {"name": "r²SCAN linear response, with a classical Monte Carlo", "program": "The DFT code and UppASD 6.0.2"}, "notes": ["The spins are turned slightly, with all the electrons free to relax, and the energy is mapped on E = −Σ J e·e over pairs of unit vectors, so a positive J favours parallel spins.", "The response leaves out the U with which the crystal was relaxed.", "The Curie–Weiss temperature is much rougher than an ordering temperature, and can have the wrong sign where couplings compete.", "A coupling's neighbours are the number of such pairs that an atom of its first site has, on average.", "With the same couplings, quantum spins S would have mean-field and Curie–Weiss temperatures (S + 1)/S times as large as these classical ones.", "An element's sites are numbered as they come in the structure.", "The remaining notes are on the crystal's structure and ground state.", "In our tests on oxides, the gap in r²SCAN with a U missed measured ones by 0.5 eV on average, and was about as often too wide as too narrow.", "r²SCAN+U can choose the wrong magnetic order, or give one to a crystal that really has none."], "structure": {"cell": {"a": 6.605, "b": 11.461, "c": 6.721, "beta": 96.14}, "sites": [["K", "4e", 0.0218, 0.2245, 0.0789], ["K", "4e", 0.3481, 0.5117, 0.6424], ["K", "4e", 0.4726, 0.2108, 0.4958], ["Mn", "4e", 0.1577, 0.5039, 0.1593], ["O", "4e", 0.1096, 0.0748, 0.4021], ["O", "4e", 0.275, 0.1195, 0.8076], ["O", "4e", 0.3012, 0.6281, 0.2829]], "relaxed_in": "r²SCAN+U (U = 1.7 eV on Mn)", "starting_structure": "a measured one from the Crystallography Open Database"}, "values": {"neel_temperature_K": null, "mean_field_temperature_K": null, "curie_weiss_temperature_K": -164, "model_keeps_the_order": true, "magnon_bandwidth_meV": null, "mean_spins_with_what_they_induce_μB": {"Mn": 3.97}, "chief_couplings": [{"pair": "Mn–Mn", "distance_Å": 2.82, "neighbours": 1, "spins": "opposed", "J_meV": -41.5}, {"pair": "Mn–Mn", "distance_Å": 5.21, "neighbours": 1, "spins": "opposed", "J_meV": -0.13}, {"pair": "Mn–Mn", "distance_Å": 6.08, "neighbours": 1, "spins": "opposed", "J_meV": -0.9}, {"pair": "Mn–Mn", "distance_Å": 6.72, "neighbours": 4, "spins": "half opposed", "J_meV": 0.03}]}, "ground_state": {"method": "r²SCAN+U", "program": "dft", "energy_above_hull_meV_per_atom": 0, "magnetic_order": "antiferromagnetic"}, "notes_on_the_results": {"notes": ["In this calculation it is an insulator. The moments on O2 (0.10 μB) and O3 (0.11 μB) count as induced, and not as spins. Induced moments are by Hirshfeld's partitioning.", "All of one atom's couplings add up to: Mn +42.5 meV. In such a sum each counts as positive where it favours this order. The model fades them out between 7 and 14 Å, and each sum is of the faded ones, though the chief couplings are given whole. In the model, parallel spins lie 42 meV per spin above this order, with the structure held.", "In the model this order is stable against every small turn, so no spiral, canting or other order lies lower.", "In a classical Monte Carlo (UppASD) it is disordered even at a twenty-fifth of the 165 K of mean field, so no ordering temperature or magnons are given. Its couplings of over a twentieth of the strongest join the spins only into small groups.", "The response is on a k-mesh of 40 points, with a smearing of 0.05 eV.", "For Cr, Mn, Fe and Ni, r²SCAN's couplings are usually too strong (judging by Alaei et al., arXiv:2504.15764). Classical spins order too low, which partly hides that in the temperature."]}, "run_times": {"this_property": ["r²SCAN single point (28 atoms, 36 k-points, spin-polarised, light settings): 31 s on 16 vCPUs (AMD EPYC).", "r²SCAN single point with exchange couplings (28 atoms, 40 k-points, spin-polarised): 13 min on 16 vCPUs (Intel Xeon).", "UppASD, classical Heisenberg Monte Carlo temperature scan with the model's ground state and spin waves (4 spins and 178 couplings per cell, supercells of some thousands of spins): 29 s on 2 vCPUs (AMD EPYC).", "Together these used 3.5 vCPU-hours."]}}